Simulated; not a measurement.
{"formula": "BaSnF4", "space_group": "Amm2", "property": "refractive index and optical absorption", "method": {"name": "r²SCAN by independent particles, moved to HSE06's gap, without excitons, local fields, phonons or spin–orbit coupling", "program": "dft", "known_error": "In our tests on 54 crystals with direct gaps over 1.2 eV, it missed the refractive index measured below the gap by 3% on average, while Abbe numbers were about a quarter too high, and absorption near the edge was often only half the measured."}, "notes": ["The onsets rest on HSE06's gap, which is too narrow in such halides, and leave out excitons, which lower a real edge and so take back part of that error. In our tests on five, that gap lay from 1.5 eV under the measured edge of absorption to 0.3 above it.", "Coordinates of k are in the reciprocal axes of the conventional cell.", "The remaining notes are on the crystal's structure and ground state.", "The gap of a halide in r²SCAN is typically 25 to 35% too narrow, by our tests."], "caution": "The crystal's structure or ground state is in some doubt; see the notes after the results.", "structure": {"cell": {"a": 5.755, "b": 6.34, "c": 6.282}, "sites": [["Ba", "2a", 0, 0, 0], ["Sn", "2b", 0.5, 0, 0.4591], ["F", "8f", 0.2573, 0.2108, 0.2873]], "relaxed_in": "r²SCAN", "starting_structure": "a calculated one from the Alexandria database"}, "values": {"refractive_index_at_long_wavelengths": 1.65, "electronic_permittivity": 2.72, "refractive_index_at_589_nm": 1.68, "refractive_index_at_589_nm_by_polarisation": {"along a": 1.69, "along b": 1.69, "along c": 1.66}, "birefringence_at_long_wavelengths": 0.028, "birefringence_at_589_nm": 0.03, "abbe_number": 32, "onset_of_direct_absorption_at_1_per_μm_eV": 5.45, "onset_above_band_gap_eV": 1.18, "onset_of_direct_absorption_at_10_per_μm_eV": 5.52, "direct_absorption_at_589_nm_per_μm": 0, "efficiency_of_an_ideal_solar_cell_0.5_μm_thick_by_direct_absorption_percent": 0.0}, "ground_state": {"method": "r²SCAN", "program": "dft", "energy_above_hull_meV_per_atom": 79, "magnetic_order": "none"}, "notes_on_the_results": {"notes": ["Every transition is moved up by 0.80 eV, which makes the least direct gap 5.45 eV, as in HSE06. The band gap in HSE06 is 4.27 eV, and without phonons nothing is absorbed between the two.", "The transition across r²SCAN's least direct gap, at the zone-boundary point k = (0, 0.5, 0.5), is allowed: its Kane energy 2|p|²/m is 1.86 eV, as a mean over polarisations (0.00 along a, 2.6 along b and 3.0 along c).", "The polarisations' onsets lie close together: their spread, from where one reaches 1 per μm to where all do, is 0.01 eV.", "Up to 12 eV, the mean ε₂, smoothed by 0.1 eV, has peaks of 4.3 at 6.0 eV, 1.7 at 8.0 eV and 2.3 at 10.3 eV.", "The remaining notes are on the crystal's structure and ground state.", "The crystal lies 79 meV per atom above another structure of this formula, one from the Materials Project in space group P4/nmm."]}, "run_times": {"this_property": ["HSE06 single point with band energies (6 atoms, 54 k-points, bands at 5 k-points): 10 s on 16 vCPUs (AMD EPYC).", "r²SCAN single point with independent-particle optics (6 atoms, 150 k-points, 75-point k-mesh for the optics, 55 bands, k·p interpolation between the k-points): 32 s on 4 vCPUs (AMD EPYC).", "r²SCAN single point with independent-particle optics (6 atoms, 150 k-points, 1 k-point for the optics, 19 empty bands): 13 s on 4 vCPUs (AMD EPYC).", "Together these used 5.7 vCPU-minutes."]}}